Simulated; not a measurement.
{"formula": "LaTiIr", "space_group": "P4/nmm", "property": "Mössbauer parameters", "of": {"nucleus": "193Ir"}, "method": {"name": "r²SCAN", "program": "dft", "known_error": "These runs use's own PAW data, which differ from the ground state's."}, "notes": ["Spin–orbit coupling is left out, which can move the gradients at and beside Ir. In our tests it moved some heavy elements' by next to nothing, and Bi's in Bi₂Se₃ by over half."], "structure": {"origin_choice": 2, "cell": {"a": 4.482, "c": 6.667}, "sites": [["La", "2c", 0.25, 0.25, 0.3661], ["Ti", "2a", 0.75, 0.25, 0], ["Ir", "2c", 0.25, 0.25, 0.8108]], "relaxed_in": "r²SCAN", "starting_structure": "a calculated one from the Alexandria database"}, "values": {"sites": {"Ir": {"isomer_shift_mm_per_s": 2.68, "quadrupole_splitting_mm_per_s": 2.35, "Vzz_1e21_V_per_m2": 15.2, "asymmetry": 0, "Vzz_axis": "along c"}}}, "ground_state": {"method": "r²SCAN", "program": "dft", "energy_above_hull_meV_per_atom": 15, "magnetic_order": "none"}, "notes_on_the_results": {"notes": ["The parameters are for atoms at rest. Velocities are for the γ ray of 73 keV. The splitting has the sign of eQVzz, for the ground level's tabulated quadrupole moment Q of +751 mb (Stone, IAEA, INDC(NDS)-0833, 2021).", "By Löwdin's projections in the DFT code, Ir's d orbitals hold 8.03 electrons, and dxy + dx²−y² − (dxz + dyz)/2 − dz² is −0.08, with z along the axis of Vzz. These counts move charge from anions to cations, so they compare only between sites with like neighbours, and to about 0.03 electron. A positive imbalance makes Vzz more positive, but uneven p orbitals, which aren't counted, often outweigh it.", "The isomer shift is against Ir metal, from the density at the nucleus by a straight line that is fitted to the measured shifts of 7 sites. So few sites make the known error itself unsure, and five of them are complex ions, which we calculated in salts of our own choice."]}, "run_times": {"this_property": ["r²SCAN single point with electric field gradients (6 atoms, 2,916 k-points): 47 s on 4 vCPUs (Intel Xeon).", "r²SCAN single point with electric field gradients on a coarser k-mesh as a check (6 atoms, 1,372 k-points): 37 s on 4 vCPUs (Intel Xeon).", "r²SCAN single point (6 atoms, 640 k-points): 19 s on 4 vCPUs (AMD EPYC).", "Together these used 6.9 vCPU-minutes."]}}